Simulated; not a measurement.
{"formula": "AcAlIO6", "space_group": "P312", "property": "magnetic ground state among collinear orders", "method": {"name": "r²SCAN", "program": "dft", "known_error": "On oxides and halides that come out as metals without a U in our tests, it told rightly whether a magnet has a net moment or is an antiferromagnet in 25 of 44, and gave moments to 32 of 38 that have no magnetic order."}, "notes": ["The moments are spins alone, and a site's is that within a sphere whose radius is about 0.4 of its atom's shortest bond.", "The values with spin–orbit coupling rest on a further run, with no atom moved and the spins started along c. All the others leave it out.", "The polarisation is averaged over about 0.1 eV.", "Without a U, r²SCAN can turn an insulating oxide or halide with moments into a metal.", "r²SCAN can give a metal moments that are too large, or that the real one lacks, and can choose the wrong order."], "caution": "Some of these results are doubtful; see the notes after them.", "structure": {"cell": {"a": 5.182, "c": 5.42}, "sites": [["Al", "1a", 0, 0, 0], ["Ac", "1d", "1/3", "2/3", 0.5], ["I", "1e", "2/3", "1/3", 0], ["O", "6l", 0.3218, 0.0414, 0.7969]], "relaxed_in": "r²SCAN", "starting_structure": "a calculated one from the Alexandria database"}, "values": {"magnetic_order": "ferromagnetic", "kind_of_order_is_decided_in_this_method": false, "net_moment_μB_per_formula_unit": 0.96, "magnetisation_T": 0.089, "site_moments_μB": {"I": 0.11, "O": 0.12}, "with_spin_orbit": {"net_spin_moment_μB_per_formula_unit": 0.97}, "without_it_on_the_same_k_points": {"net_spin_moment_μB_per_formula_unit": 0.97}, "list_of_orders": [{"order": "parallel spins", "energy_meV_per_magnetic_atom": 0}, {"order": "no moments", "energy_meV_per_magnetic_atom": 11.7}]}, "ground_state": {"method": "r²SCAN", "program": "dft", "energy_above_hull_meV_per_atom": 76}, "notes_on_the_results": {"notes": ["By their coarse meshes of k-points, the list's energies can be several meV off.", "The magnetic order is undecided, since a rougher run with opposed spins, which are slight within the atomic spheres, ended near or below parallel spins and wasn't followed up. The values are for the lowest of the other states.", "No state is clearly lower than this one, of those found from seven collinear starts. The list's distances and energies, per I or O atom, are from rougher runs with fewer k-points, on the structure relaxed from parallel spins. With the two compared states relaxed and with the full k-points, the best other state lies 11.1 meV per I or O atom higher. One rougher run, whose opposed spins are slight within the atomic spheres, ended 1.2 meV per I or O atom below parallel spins, and isn't counted among the other states. So parallel spins may lead by less or not at all.", "The majority spin has a gap of 3.10 eV, with the Fermi level within 0.05 eV of its lower edge."]}}